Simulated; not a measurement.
{"formula": "CuAu3ZnGa", "space_group": "P2_1/m", "property": "relaxed structure and formation energy", "method": {"name": "r²SCAN", "program": "dft", "known_error": "On alloys and other crystals with few anions or none in our tests, it missed measured formation enthalpies by 0.05 eV per atom and volumes by 1.5% on average. Its competing phases and elements may have used any of our builds. Put on one zero, their energies agreed within 0.13 meV per atom in nine of ten, but about one magnetic run in fifty ended in another state."}, "notes": ["A learned potential took the relaxation's first steps, and DFT finished it. No distortion of lower symmetry was looked for, except any that an order of spins or orbitals brings, so the crystal may be unstable against one.", "The values with spin–orbit coupling rest on a further run, with no atom moved. All the others leave it out.", "The hull is built from a list of measured and predicted phases of these elements, in the same method. Most of those were relaxed by a learned potential and then loosely by DFT, which in a few left the potential's cell as it was.", "In our tests the cohesive energies of 22 transition metals missed by 0.4 eV per atom on average, and a compound carries its elements' errors in proportion.", "The states at the Fermi level are averaged over about 0.1 eV.", "A label such as Au1 counts that element's sites, in the structure's order.", "The formation energy is relative to fcc Cu, fcc Au, hcp Zn and α-Ga.", "Our list of phases has no other structure of this formula, so none was compared."], "values": {"formation_energy_eV_per_atom": -0.126, "energy_above_hull_meV_per_atom": 49, "cohesive_energy_eV_per_atom": 3.2, "band_gap_eV": 0.0, "states_at_fermi_level_per_eV_per_atom": 0.24, "unenhanced_sommerfeld_coefficient_mJ_per_K2_per_mol_of_atoms": 0.56, "density_g_per_cm3": 13.85, "volume_Å3_per_atom": 15.78, "magnetic_order": "none", "formation_energy_with_spin_orbit_eV_per_atom": -0.133, "band_gap_with_spin_orbit_eV": 0.0, "states_at_fermi_level_with_spin_orbit_per_eV_per_atom": 0.25, "dimensions_of_bonding": 3, "is_polar": false, "nearest_neighbours_Å": {"Cu–Cu": 2.57, "Au–Ga": 2.63, "Au–Zn": 2.65}, "neighbours": {"Cu": "2 Cu at 2.57 Å, 3 Zn (1 at 2.67 and 2 at 2.77 Å), 5 Au at 2.68 to 3.09 Å and 2 Ga at 2.68 Å [cuboctahedron]", "Au1": "3 Ga (2 at 2.68 and 1 at 2.75 Å), 2 Zn at 2.90 Å, 6 Au (3 at 2.96, 2 at 2.97 and 1 at 3.13 Å) and 1 Cu at 3.09 Å [distorted cuboctahedron]", "Au2": "2 Ga at 2.63 Å, 1 Cu at 2.68 Å, 3 Zn (2 at 2.72 and 1 at 3.16 Å) and 5 Au (2 at 2.84 and 3 at 2.96 Å)", "Au3": "3 Zn (2 at 2.65 and 1 at 2.95 Å), 1 Ga at 2.65 Å, 3 Cu (2 at 2.71 and 1 at 2.76 Å) and 5 Au (2 at 2.87, 2 at 2.97 and 1 at 3.13 Å) [cuboctahedron]", "Zn": "8 Au at 2.65 to 3.16 Å, 3 Cu (1 at 2.67 and 2 at 2.77 Å) and 1 Ga at 2.85 Å [cuboctahedron]", "Ga": "6 Au at 2.63 to 2.75 Å, 2 Cu at 2.68 Å and 1 Zn at 2.85 Å"}, "shortest_distances_of_other_pairs_Å": {"Ga–Ga": 3.39, "Zn–Zn": 3.71}, "lowest_mixture_of_other_formulas": [{"formula": "CuAu2Zn", "space_group": "Fm-3m", "share_of_atoms": 0.667, "formation_energy_eV_per_atom": -0.153, "structure_is_from": "the Materials Project"}, {"formula": "AuGa", "space_group": "Pnma", "share_of_atoms": 0.333, "formation_energy_eV_per_atom": -0.219, "structure_is_from": "the Materials Project"}], "energy_above_that_mixture_meV_per_atom": 49}, "structure": {"cell": {"a": 6.523, "b": 3.715, "c": 8.463, "beta": 112.57}, "sites": [["Cu", "2e", -0.0049, 0.25, 0.3938], ["Au", "2e", 0.2863, 0.25, 0.18], ["Au", "2e", 0.674, 0.25, 0.0794], ["Au", "2e", 0.6805, 0.25, 0.5378], ["Zn", "2e", 0.3447, 0.25, 0.6918], ["Ga", "2e", 0.0179, 0.25, 0.8385]], "relaxed_in": "r²SCAN", "before_relaxation": {"source": "a calculated one from the Alexandria database", "space_group": "P2_1/m", "cell": {"a": 6.427, "b": 3.885, "c": 8.418, "beta": 111.03}, "sites": [["Cu", "2e", 0.0021, 0.25, 0.3907], ["Au", "2e", 0.2891, 0.25, 0.1879], ["Au", "2e", 0.6779, 0.25, 0.0712], ["Au", "2e", 0.679, 0.25, 0.5317], ["Zn", "2e", 0.3472, 0.25, 0.6966], ["Ga", "2e", 0.0138, 0.25, 0.8426]]}}, "notes_on_the_results": {"notes": ["No lower state came from starting with parallel spins."]}, "run_times": {"relaxation_and_ground_state": ["The learned potential PET-MAD, first guess at the structure, which DFT may not use (12 atoms): 13 s on 4 vCPUs (AMD EPYC).", "r²SCAN single point, 2 runs (12 atoms): 10 s (50 k-points, spin-polarised) and 17 s (192 k-points, light settings) on 4 vCPUs (AMD EPYC).", "r²SCAN single point, 3 runs (12 atoms): from 12 s (192 k-points, spin-polarised, light settings) to 14 s (462 k-points) on 16 vCPUs (AMD EPYC), summing to 39 s.", "r²SCAN relaxation, 2 runs (12 atoms): 15 s (200 k-points, 8 steps) and 37 s (462 k-points, 7 steps) on 16 vCPUs (AMD EPYC).", "r²SCAN single point with band energies (12 atoms, 240 k-points, bands at 338 k-points): 17 s on 16 vCPUs (AMD EPYC).", "r²SCAN single point with density of states (12 atoms, 96 k-points, 768-point k-mesh for the density of states): 17 s on 16 vCPUs (AMD EPYC).", "r²SCAN+SOC single point with density of states (12 atoms, 96 k-points, 768-point k-mesh for the density of states): 52 s on 16 vCPUs (AMD EPYC).", "Together these used 50 vCPU-minutes."]}}